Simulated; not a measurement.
{"formula": "RbCeVO5", "space_group": "C2/c", "property": "spin–orbit splittings at the band edges", "method": {"name": "r²SCAN with spin–orbit coupling", "program": "dft", "known_error": "In our tests on 11 semiconductors with no atom heavier than tellurium, r²SCAN's split-off energies were typically 5% under the measured ones (in Carrier and Wei, arXiv:cond-mat/0403409), while its gaps are usually too narrow, and its spin splittings have had only one test against measurement (Sakano et al., arXiv:1205.3005)."}, "notes": ["The bands, and so the gap, were made self-consistent with spin–orbit coupling, with no atom moved.", "The crystal has an inversion, which with time reversal keeps every level twofold, so no band's spins are split.", "Coordinates of k are in the reciprocal axes of the conventional cell.", "The remaining notes are on the crystal's structure and ground state.", "In our tests on thirteen oxides of pentavalent V, the gap in r²SCAN was from 13% narrower than the measured one to 30% wider, and more often wider."], "values": {"r²SCAN_gap_without_the_coupling_eV": 2.28, "r²SCAN_gap_with_the_coupling_eV": 2.14, "valence_top_at": "zone-boundary point k = (0, 1, 0)", "conduction_bottom_at": "Γ", "valence_spin_splitting_meV": 0, "valence_spin_splitting_coefficient_α_eV_Å": 0, "conduction_spin_splitting_meV": 0, "conduction_spin_splitting_coefficient_α_eV_Å": 0}, "structure": {"cell": {"a": 7.532, "b": 10.091, "c": 7.979, "beta": 114.03}, "sites": [["Rb", "4e", 0, 0.3359, 0.25], ["Ce", "4a", 0, 0, 0], ["V", "4e", 0, 0.6884, 0.25], ["O", "4e", 0, 0.0635, 0.25], ["O", "8f", 0.0848, 0.2128, 0.6218], ["O", "8f", 0.1811, 0.413, 0.8912]], "relaxed_in": "r²SCAN", "starting_structure": "a calculated one from the Alexandria database"}, "ground_state": {"method": "r²SCAN", "program": "dft", "energy_above_hull_meV_per_atom": 55, "magnetic_order": "none"}, "notes_on_the_results": {"notes": ["Without the coupling, the conduction edge at the zone-boundary point k = (0, 1, 0) has three levels within 62 meV. With it, the second pair of levels there lies 44 meV higher than the first, and the third 102 meV higher. The closest fit to one threefold level has a split-off energy of 65 meV, with the reverse of the coupling's sign in p orbitals. That doesn't count as a value, since they may be unrelated f levels of Ce.", "Without the coupling, the valence edge isn't a threefold level that lies clear of the other bands, so it gets no split-off energy."]}, "run_times": {"this_property": ["r²SCAN+SOC single point with band energies (16 atoms, 36 k-points, with a search for the band edges over many further k-points): 27 s on 16 vCPUs (Intel Xeon)."]}}